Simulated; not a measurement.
{"title": "A matched pair for the selective deposition of Ru: Ru(tmm)(CO)₃, with tBuCOOH as the inhibitor, on Cu(111) and on SiOCH", "precursor": "Ru(tmm)(CO)₃ [tricarbonyl(trimethylenemethane)ruthenium]", "inhibitor": "tBuCOOH [pivalic acid]", "co-reactant": "H₂ [hydrogen]", "series": ["Selective deposition: Ru(tmm)(CO)₃ [tricarbonyl(trimethylenemethane)ruthenium], after each inhibitor, on two surfaces. The first is bare Cu(111), and the second is methylated amorphous SiO₂ (a model of SiOCH), with 2.8 Si–CH₃ and 1.4 OH per nm²"], "method": "Plane-wave PAW DFT, on periodic slabs. Learned potentials quenched any glass and proposed the poses and paths, and r²SCAN+rVV10 refined the lowest, so it gives the structures, bond lengths and charges. The other functionals' energies are single points on those structures, with hybrids only where the slab has a gap. A lower pose or path may exist, and only a few sorts of first reaction were searched. On a layer those were up to three sorts at what is left of the surface, and one attack on the inhibitor.", "known_errors": "Such calculations failed our test of whether they predict a measured selectivity. A kinetic rule, which we fixed beforehand, turned their energies into a call of growth on one surface, on the other, or with no selectivity. It was right for 22 of 50 published cases (44%), where always saying “no selectivity” is right for 25. Of the 25 selective cases it got 6 and had 3 backwards, and it called 9 of the other 25 selective. Where all the functionals agreed it was right for 19 of 38. On 24 further cases it got 11, as does that same guess. This tests the slabs, the energies and that rule together, and says nothing of any one energy's accuracy. The simpler comparisons of rates that are given here weren't tested themselves, and neither they nor the methods' agreement should be read as a forecast of whether or where a film grows. Each surface is one small, ideal patch, which is taken to stay as it is. A rate is that of the most reactive site that was found, however scarce, so a face with few such sites can seem as reactive as one with many. Steps, grain boundaries, dirt, later reactions, the precursor's decomposition in the gas and the growth of nuclei are left out, so a ratio of first steps' rates isn't a film's selectivity. This method's transition states missed our check against measurements: r²SCAN+rVV10 put 18 of 19, mostly of small molecules on silicon and metals, lower against the gas than experiments do, and was off by 0.38 eV on average (76% of their mean size, or 3.7 decades in a rate at 250 °C), and rev-vdW-DF2 by 0.30 eV (59%). A second check judged r²SCAN+rVV10's mean errors by pass marks that we fixed beforehand. Its measurements are mostly of small molecules, and its desorptions mostly of weakly bound ones, near 200 K. The 55 free-energy barriers to desorption from metals were 22% off, mostly too high, which passes, but is no better than guessing one value for all (rev-vdW-DF2 was 30% off, mostly too low, and misses). Without Au and Ag r²SCAN+rVV10's error is 32%, which would miss. The 31 on bare oxides and graphite were 18% off, which passes (rev-vdW-DF2 was 29% off, and misses). The 20 prefactors of desorption were 1.5 decades off, mostly too high, which only just passes, but is no better than guessing one value for all. The 16 free-energy barriers to a first reaction on metals were 26% off, mostly too low, which misses (rev-vdW-DF2 was 26% off, mostly too low, and misses). The 14 free-energy barriers to a layer's decomposition on metals were 51% off, mostly too high, which misses, and is no better than guessing one value for all (rev-vdW-DF2 was 50% off, and misses). The worst was four times too high, in a perfect layer that left its fragments no free site, and 3 more layers gave no value. The 10 chances that a precursor reacts at a collision were 4.2 decades off, too high in 8, which misses, and is no better than guessing one value for all (rev-vdW-DF2 was 4.0 decades off, too high in 8, and misses). About half of those references are our estimates from the dose that saturates a face, whereas the calculation is for its best site. The 12 chances that H₂ or CH₄ reacts at a collision with a metal were 1.6 decades off, too high in 12, which passes (rev-vdW-DF2 was 1.0 decades off, too high in 10, and passes). The 43 full layers' densities were 27% off, which misses. On metals the outcome was right for 42 of 43 molecules that react on heating, and 18 of 27 that leave whole, which misses. Another 5 of its slowest cases hadn't ended. No rate was checked for a precursor of Mo, Ru or Hf, on a native oxide, or for any precursor on a layer. The SiOCH slab may not be in its lowest form. ", "definitions": "Energies are electronic ones, in eV, with no zero-point term. A binding energy, a top and a reaction energy count from the surface and the molecule apart, and are negative where they lie lower. A reaction's top is its highest saddle, or what stands in for one, and its products may lie higher still. Its barrier is that top above the whole molecule's bound state, as it's given. No barrier was searched between that state and the gas or a path's start, so the desorption barrier is taken as the binding's size. A reaction's values are those of the site where its path was followed, and its product may lie lower at another. A table of the fastest reaction's rates takes each method's own fastest at each temperature. But on a layer each reaction's way in from the gas was followed too, and gives the top where it's the harder step. A layer's loss counts from the intact layer, with any co-reactant apart. It's that of one of the better-held molecules, so a weaker one may go sooner, and the last ones later. A method that has no value for it is given r²SCAN+rVV10's in the fates. Those and the uptakes are a freshly dosed layer's, before any co-reactant. A star marks what is bound to the surface, and ·H a molecule or ligand that has taken up a hydrogen.", "rates": {"about": "Rates are by transition-state theory, from each named method's energies on r²SCAN+rVV10's structures, with a value for each temperature. The spread is the range of the methods' logarithms. rev-vdW-DF2 and optB88-vdW are close kin, so their agreement shows little. Gases are ideal, with their translation, rigid rotation, symmetry number and spin. Calculated vibrations are r²SCAN+rVV10's harmonic ones, of the whole molecule and of the surface's light atoms that it engages. A small imaginary one counts as real, and any under 50 cm⁻¹ is raised to that. Estimated vibrations come from a rule of ours, which turns a gas's rigid motions into soft vibrations and is fitted to calculated ones, so their prefactors are only typical ones. On 919 calculated states, most of them outside that fit, it misses the free energy's thermal part by 12% on average (about 13-fold in a rate at 280 °C), and by far more with bulky ligands, so it's shifted to match a like calculated state where there is one. For a bulky precursor that is bonded or reacting on an insulator's layer, that shift instead comes from fits of ours to how tightly its structure is held, made on about 4,000 calculated states. With each face left out in turn, they miss those states' thermal part by 5% on average (about threefold in a rate at 250 °C). They're less sure in the most crowded states, and at a top that is no saddle. On a conductor's layer the same fits are used, and are less sure, since they were made on insulators. They're corrected there by half of their mean miss on the clean face, for that precursor or else for others. Every site is taken to cover 0.2 nm², to match the calculated one, to ignore its neighbours and to trap each molecule that strikes it while it's empty. Desorption follows from that by detailed balance. “At once” marks a constant over kT/h, about 10¹³ s⁻¹, where this theory fails and no spread is given. A reaction's rate is how fast an unreacted site is converted for good, if that were its only reaction. A product can fall back until its by-product leaves, or until a further step uses it up, which is assumed to take a second. Only the time that a site spends unreacted is counted, unless a reaction's note says otherwise, so a rate can exceed that step's. A layer's group that leaves as a molecule counts as lost only once it's in the gas. An H atom that splits off an arriving molecule on a metal is assumed not to return. The rate includes the wait for a molecule, so it can't exceed the collisions, and methods that all reach that limit may still differ on the barrier. Tunnelling, other conformers and a weakly bound molecule's free gliding are left out, so the spread isn't the whole error. These are single steps on an ideal face, and not rates of growth.", "celsius": [150, 250, 350], "pressures_Pa": {"precursor": 10, "inhibitor": 100, "co-reactant": 100}}, "surfaces": {"Cu(111)": {"is": "bare Cu(111)", "work_function_eV": {"r²SCAN+rVV10": 4.93}}, "SiOCH": {"is": "methylated amorphous SiO₂ (a model of SiOCH), with 2.8 Si–CH₃ and 1.4 OH per nm²", "note": "This is one patch of 1.5 nm² of one glass, whose sites differ from each other and from other patches'. It has strained small rings, and hollows about 5 Å deep. Its methyls are all on top, where a real low-k film also has them inside, and often pores.", "slab's_band_edges_from_the_vacuum_eV": {"r²SCAN+rVV10": {"highest_filled": -7.73, "lowest_empty": -1.43}, "HSE06-D3(BJ)": {"highest_filled": -8.57, "lowest_empty": -1.24}}}}, "precursor_on_the_clean_surfaces": {"Cu(111)": {"cell": "0.88 nm², 64 atoms before the gas, 4×4 k-points and 540 eV", "doubts": ["Some of these results are doubtful; see the notes after them."], "whole_molecule": {"held_by": "3 bonds between its C and the face's Cu and 3 bonds between its Ru and the face's Cu", "shortest_distances_Å": {"its C to the face's Cu": 1.97, "its Ru to the face's Cu": 2.8}, "its_most_stretched_bond": "Ru–C, by 7%", "bader_charge_of_the_bound_molecule_e": -0.49, "binding_energy_eV": {"r²SCAN+rVV10": -0.74, "rev-vdW-DF2": -0.19, "optB88-vdW": -0.2, "spread": "0.55 eV (74%)"}, "vibrations": "calculated", "desorption": {"log10_prefactor_per_second_at_250_C": 18.4, "log10_rate_constant_per_second": {"r²SCAN+rVV10": [10.4, 11.9, 12.9], "rev-vdW-DF2": ["at once", "at once", "at once"], "optB88-vdW": ["at once", "at once", "at once"]}}}, "fastest_reaction_by_r²SCAN+rVV10_at_250_C": {"equation": "Ru(tmm)(CO)₃ → Ru(tmm)(CO)₂* + CO*", "doubts": ["Its top is the highest structure on the lowest way through all that DFT's search calculated, and may be no true saddle.", "Some of these results are doubtful; see the notes after them."], "sort": "scission of its Ru–CO bond", "lengths_at_its_top_Å": {"Ru–C, parting": 2.1}, "bader_charge_of_the_gas's_atoms_at_its_end_e": -0.65, "barrier_eV": {"rev-vdW-DF2": 0.14, "optB88-vdW": 0.16}, "top_eV": {"r²SCAN+rVV10": -0.62, "rev-vdW-DF2": -0.05, "optB88-vdW": -0.04, "spread": "0.58 eV (94%)"}, "reaction_energy_eV": {"r²SCAN+rVV10": -1.67, "rev-vdW-DF2": -1.08, "optB88-vdW": -1.12, "spread": "0.59 eV (35%)"}, "vibrations": "calculated", "log10_prefactor_per_second_at_250_C": 13.4, "notes_on_the_results": {"doubts": ["An approximate top stands in for its transition state, so its rate is rough. By r²SCAN+rVV10 at 250 °C its product mostly falls back, so its rate rests on the assumed further step, and would be higher if that is quicker, as when its parts move apart on the metal or one of them desorbs."]}}, "other_reactions": [{"equation": "Ru(tmm)(CO)₃ → Ru(CO)₃* + tmm*", "doubts": ["Some of these results are doubtful; see the notes after them."], "r²SCAN+rVV10": {"reaction_energy_eV": -1.66}, "notes_on_the_results": {"doubts": ["At 250 °C its product mostly falls back.", "One of its bonds parts where no saddle was located, so its saddle is that of another stage.", "Its saddle is very loose, or another motion's.", "On its path the molecule comes near its periodic image, so the values include that contact."]}}, {"equation": "Ru(tmm)(CO)₃ → C₇H₅O₃Ru* + H*, by C–H scission", "r²SCAN+rVV10": {"top_eV": -0.05, "reaction_energy_eV": -0.54}}], "notes_on_the_results": {"doubts": ["The lowest pose, at -1.38 eV in r²SCAN+rVV10, has one of the molecule's own bonds open. It isn't taken as the bound molecule, as a reaction's path opens such a bond on its way. That can be easy, and a molecule that settles in that pose is held more firmly, and may face higher barriers, than is given."]}}, "SiOCH": {"cell": "1.45 nm², 109 atoms before the gas, 1×1 k-points and 540 eV", "whole_molecule": {"held_by": "1 hydrogen bond between its O and the face's H", "shortest_distances_Å": {"its O to the face's H": 2.1}, "bader_charge_of_the_bound_molecule_e": 0.0, "binding_energy_eV": {"r²SCAN+rVV10": -0.62, "rev-vdW-DF2": -0.55, "optB88-vdW": -0.78, "HSE06-D3(BJ)": -0.7, "ωB97M-V": -0.64, "spread": "0.23 eV (37%)"}, "vibrations": "calculated", "desorption": {"log10_prefactor_per_second_at_250_C": 17.4, "log10_rate_constant_per_second": {"r²SCAN+rVV10": [11.4, 12.6, "at once"], "rev-vdW-DF2": [12.3, "at once", "at once"], "optB88-vdW": [9.5, 11.0, 12.0], "HSE06-D3(BJ)": [10.5, 11.8, 12.7], "ωB97M-V": [11.2, 12.4, "at once"], "spread": [2.8, null, null]}}}, "fastest_reaction_by_r²SCAN+rVV10_at_250_C": {"equation": "O–H* + Ru(tmm)(CO)₃ → O–Ru(CO)₃(tmm·H)*", "doubts": ["Some of these results are doubtful; see the notes after them."], "sort": "addition of the face's O–H to its tmm ligand and its Ru", "lengths_at_its_top_Å": {"O–H, parting": 0.99, "H–C, forming": 1.87}, "bader_charge_of_the_gas's_atoms_at_its_end_e": 0.73, "barrier_eV": {"r²SCAN+rVV10": 1.07, "rev-vdW-DF2": 1.01, "optB88-vdW": 1.0, "HSE06-D3(BJ)": 1.14, "ωB97M-V": 1.27, "spread": "0.27 eV (25%)"}, "top_eV": {"r²SCAN+rVV10": 0.46, "rev-vdW-DF2": 0.47, "optB88-vdW": 0.22, "HSE06-D3(BJ)": 0.44, "ωB97M-V": 0.63, "spread": "0.41 eV (89%)"}, "reaction_energy_eV": {"r²SCAN+rVV10": -0.94, "rev-vdW-DF2": -0.77, "optB88-vdW": -1.09, "HSE06-D3(BJ)": -0.95, "ωB97M-V": -1.05, "spread": "0.32 eV (34%)"}, "vibrations": "calculated", "log10_prefactor_per_second_at_250_C": 13.0, "notes_on_the_results": {"doubts": ["By r²SCAN+rVV10 at 250 °C its product mostly falls back, so its rate rests on the assumed further step, and would be higher if that is quicker.", "Its saddle is very loose, or another motion's.", "Its reaction energy is that of a lower form of the product, to which no way was calculated."]}}, "other_reactions": [{"equation": "Ru(tmm)(CO)₃ → Ru(tmm)(CO)₂* + CO", "r²SCAN+rVV10": {"reaction_energy_with_the_by_product_in_the_gas_eV": 1.17}}]}}, "inhibitor_on_the_clean_surfaces": {"Cu(111)": {"cell": "0.88 nm², 64 atoms before the gas, 4×4 k-points and 540 eV", "whole_molecule": {"held_by": "1 bond between its O and the face's Cu", "shortest_distances_Å": {"its O to the face's Cu": 2.08}, "bader_charge_of_the_bound_molecule_e": -0.04, "binding_energy_eV": {"r²SCAN+rVV10": -0.83, "rev-vdW-DF2": -0.59, "optB88-vdW": -0.7, "spread": "0.24 eV (29%)"}, "vibrations": "calculated", "desorption": {"log10_prefactor_per_second_at_250_C": 16.8, "log10_rate_constant_per_second": {"r²SCAN+rVV10": [7.9, 9.6], "rev-vdW-DF2": [12.0, 12.7], "optB88-vdW": [9.5, 10.9, 11.8]}}}, "fastest_reaction_by_r²SCAN+rVV10_at_250_C": {"equation": "tBuCOOH → O₂CtBu* + H*, by O–H scission", "doubts": ["Some of these results are doubtful; see the notes after them."], "sort": "scission of its O–H bond", "lengths_at_its_top_Å": {"O–H, parting": 1.44}, "bader_charge_of_the_gas's_atoms_at_its_end_e": -0.95, "barrier_eV": {"r²SCAN+rVV10": 0.65, "rev-vdW-DF2": 0.72, "optB88-vdW": 0.75, "spread": "0.10 eV (15%)"}, "top_eV": {"r²SCAN+rVV10": -0.18, "rev-vdW-DF2": 0.13, "optB88-vdW": 0.05, "spread": "0.31 eV (172%)"}, "reaction_energy_eV": {"r²SCAN+rVV10": -1.3, "rev-vdW-DF2": -0.85, "optB88-vdW": -0.96, "spread": "0.45 eV (35%)"}, "vibrations": "calculated", "log10_prefactor_per_second_at_250_C": 12.8, "notes_on_the_results": {"doubts": ["By r²SCAN+rVV10 at 250 °C its H could return within a second, so its rate holds only if that H is carried off."]}}, "log10_rate_of_the_fastest_reaction_per_site_per_second": {"r²SCAN+rVV10": [4.8, 4.1, 3.7], "rev-vdW-DF2": [1.1, 1.1, 1.1], "optB88-vdW": [2.0, 1.8, 1.7], "spread": [3.7, 3.0, 2.6]}, "other_reactions": [{"equation": "tBuCOOH → C₅H₉O₂* + H*, by C–H scission", "doubts": ["Some of these results are doubtful; see the notes after them."], "r²SCAN+rVV10": {"reaction_energy_eV": -0.01}, "notes_on_the_results": {"doubts": ["Its reaction energy is that of a lower form of the product, to which no way was calculated."]}}]}, "SiOCH": {"cell": "1.45 nm², 109 atoms before the gas, 1×1 k-points and 540 eV", "whole_molecule": {"held_by": "1 hydrogen bond between its O and the face's H and 1 hydrogen bond between its H and the face's O", "shortest_distances_Å": {"its O to the face's H": 1.71, "its H to the face's O": 2.11}, "bader_charge_of_the_bound_molecule_e": 0.02, "binding_energy_eV": {"r²SCAN+rVV10": -0.9, "rev-vdW-DF2": -0.82, "optB88-vdW": -1.05, "HSE06-D3(BJ)": -0.92, "ωB97M-V": -0.92, "spread": "0.23 eV (26%)"}, "vibrations": "calculated", "desorption": {"log10_prefactor_per_second_at_250_C": 17.6, "log10_rate_constant_per_second": {"r²SCAN+rVV10": [8.1, 10.0, 11.2], "rev-vdW-DF2": [9.1, 11.9], "optB88-vdW": [6.4, 8.6, 10.0], "HSE06-D3(BJ)": [7.9, 9.8, 11.0], "ωB97M-V": [8.0, 9.8, 11.1]}}}, "fastest_reaction_by_r²SCAN+rVV10_at_250_C": {"equation": "OH* + tBuCOOH → O₂CtBu* + H₂O", "sort": "condensation of its O–H with the face's O–H group", "lengths_at_its_top_Å": {"O–H, parting": 1.65, "Si–O, parting": 2.28, "H–O, forming": 0.99, "Si–O, forming": 1.67}, "barrier_eV": {"r²SCAN+rVV10": 1.01, "rev-vdW-DF2": 1.02, "optB88-vdW": 1.08, "HSE06-D3(BJ)": 1.07, "ωB97M-V": 1.01, "spread": "0.07 eV (7%)"}, "top_eV": {"r²SCAN+rVV10": 0.11, "rev-vdW-DF2": 0.2, "optB88-vdW": 0.03, "HSE06-D3(BJ)": 0.15, "ωB97M-V": 0.09, "spread": "0.17 eV (155%)"}, "reaction_energy_with_the_by_product_in_the_gas_eV": {"r²SCAN+rVV10": -0.14, "rev-vdW-DF2": -0.08, "optB88-vdW": -0.24, "HSE06-D3(BJ)": -0.17, "ωB97M-V": -0.21, "spread": "0.16 eV (114%)"}, "desorption_barrier_of_the_by_product_eV": {"r²SCAN+rVV10": 0.46, "rev-vdW-DF2": 0.44, "optB88-vdW": 0.51, "HSE06-D3(BJ)": 0.45, "ωB97M-V": 0.44, "spread": "0.07 eV (15%)"}, "vibrations": "calculated", "log10_prefactor_per_second_at_250_C": 12.1}, "log10_rate_of_the_fastest_reaction_per_site_per_second": {"r²SCAN+rVV10": [-2.6, -2.2, -1.9], "rev-vdW-DF2": [-3.7, -3.1, -2.6], "optB88-vdW": [-1.7, -1.5, -1.3], "HSE06-D3(BJ)": [-3.1, -2.6, -2.2], "ωB97M-V": [-2.4, -2.1, -1.8], "spread": [2.0, 1.6, 1.3]}, "other_reactions": [{"equation": "tBuCOOH → O₂CtBu* + H*, by O–H scission, opening one of the face's Si–O bonds", "r²SCAN+rVV10": {"reaction_energy_eV": -0.76}, "notes_on_the_results": {"doubts": ["At 250 °C its product mostly falls back."]}}, {"equation": "tBuCOOH → C₅H₁₀O₂(CH₃)*, with what it took from the face in brackets", "r²SCAN+rVV10": {"top_eV": 2.32, "reaction_energy_eV": -0.87}}]}}, "inhibitor_layers": {"Cu(111)": {"form": "a layer of C₅H₉O₂ from tBuCOOH, held by O–Cu bonds (tBuCOOH → C₅H₉O₂* + ½ H₂)", "molecules_in_the_cell": 5, "molecules_per_nm2": 3.4, "height_Å": 5.7, "bonds_to_the_face": {"O–Cu": {"for_each_molecule": 2.0, "mean_Å": 1.98}}, "share_of_the_face_hidden_from_above": 0.88, "widest_opening_from_above_Å": 1.9, "widest_opening_with_one_missing_Å": 3.7, "energy_of_adding_the_first_eV": {"r²SCAN+rVV10": -0.93, "rev-vdW-DF2": -0.63, "optB88-vdW": -0.78, "spread": "0.30 eV (32%)"}, "loss_by_heat": {"equation": "C₅H₉O₂* → C₅H₉O* + O*", "doubts": ["An acid's layer on a metal may also decompose by C–H scission, which wasn't searched, and so may go far sooner than this.", "Some of these results are doubtful; see the notes after them."], "top_eV": {"r²SCAN+rVV10": 1.76, "rev-vdW-DF2": 1.81, "optB88-vdW": 1.86, "spread": "0.10 eV (6%)"}, "reaction_energy_eV": {"r²SCAN+rVV10": 1.45, "rev-vdW-DF2": 1.62, "optB88-vdW": 1.66, "spread": "0.21 eV (14%)"}, "vibrations": "calculated and estimated", "log10_rate_of_crossing_its_top_per_molecule_per_second": {"r²SCAN+rVV10": [-7.3, -3.4, -0.7], "rev-vdW-DF2": [-7.8, -3.8, -1.1], "optB88-vdW": [-8.4, -4.3, -1.5], "spread": [1.1, 0.9, 0.8]}, "notes_on_the_results": {"doubts": ["By r²SCAN+rVV10 at 250 °C its product mostly falls back, so its rate of crossing is an upper limit on its decomposing by this path.", "In C₅H₉O₂* → C₅H₉O* + O* nothing was followed to the gas. Its products lie where the path ended, which may be far above their lowest places. So the molecule may decompose nearly as fast as it crosses that top."]}}, "loss_by_H₂": {"equation": "C₅H₉O₂* + H₂ → tBuCOOH + H*", "top_eV": {"r²SCAN+rVV10": 0.49, "rev-vdW-DF2": 0.56, "optB88-vdW": 0.64, "spread": "0.15 eV (31%)"}, "reaction_energy_with_the_by_product_in_the_gas_eV": {"r²SCAN+rVV10": 0.62, "rev-vdW-DF2": 0.4, "optB88-vdW": 0.77, "spread": "0.37 eV (60%)"}, "vibrations": "calculated", "log10_rate_per_molecule_per_second": {"r²SCAN+rVV10": [-2.1, -1.1, -0.3], "rev-vdW-DF2": [-3.1, -1.8, -1.0], "optB88-vdW": [-3.9, -2.5, -1.6], "spread": [1.8, 1.4, 1.3]}}}, "SiOCH": {"form": "a layer of C₅H₉O₂ from tBuCOOH, held by O–Si bonds, in place of some of the face's OH (tBuCOOH + OH* → C₅H₉O₂* + H₂O)", "doubts": ["Some of these results are doubtful; see the notes after them."], "molecules_in_the_cell": 1, "molecules_per_nm2": 0.7, "height_Å": 3.3, "bonds_to_the_face": {"O–Si": {"for_each_molecule": 1.0, "mean_Å": 1.66}}, "share_of_the_face_hidden_from_above": 0.21, "widest_opening_from_above_Å": 10.5, "face's_protons_left_in_the_cell": {"O–H": 1}, "energy_of_adding_the_first_eV": {"r²SCAN+rVV10": -0.14, "rev-vdW-DF2": -0.08, "optB88-vdW": -0.24, "HSE06-D3(BJ)": -0.17, "ωB97M-V": -0.21, "spread": "0.16 eV (114%)"}, "loss_by_H₂": {"equation": "C₅H₉O₂* + H₂ → tBuCOOH + H*", "top_eV": {"r²SCAN+rVV10": 1.66, "rev-vdW-DF2": 1.61, "optB88-vdW": 1.69, "HSE06-D3(BJ)": 1.65, "ωB97M-V": 1.85, "spread": "0.24 eV (14%)"}, "reaction_energy_with_the_by_product_in_the_gas_eV": {"r²SCAN+rVV10": 1.22, "rev-vdW-DF2": 1.07, "optB88-vdW": 1.28, "HSE06-D3(BJ)": 1.12, "ωB97M-V": 1.23, "spread": "0.21 eV (17%)"}, "vibrations": "calculated", "log10_rate_per_molecule_per_second": {"r²SCAN+rVV10": [-17.5, -10.9], "rev-vdW-DF2": [-16.9, -13.0, -10.4], "optB88-vdW": [-17.8, -13.8, -11.1], "HSE06-D3(BJ)": [-17.3, -13.4], "ωB97M-V": [-19.8, -15.4, -12.4]}}, "notes_on_the_results": {"doubts": ["By r²SCAN+rVV10 this form wouldn't be taken up in 100 s at 100 Pa and then stay for a second, between 100 and 300 °C, so the layer may not form.", "The layer that we call full hides 21% of the face, not counting the face's own groups, and has an opening 10.5 Å wide. Molecules in another form might fill that."]}}}, "precursor_on_a_full_layer": {"Cu(111)": {"cell": "1.48 nm², with 188 atoms in the slab and its layer, 2×2 k-points and a cutoff of 540 eV", "not_searched": ["The clean face's reaction Ru(tmm)(CO)₃ → C₇H₅O₃Ru* + H*, by C–H scission wasn't searched here.", "The products of scission of its Ru–tmm bond didn't keep their bonds as DFT relaxed them."], "whole_molecule": {"held_by": "no bond or hydrogen bond, going by distances", "shortest_distances_Å": {"its H to an inhibitor's H": 2.16}, "height_of_its_Ru_above_the_undisturbed_layer's_highest_heavy_atom_Å": 3.4, "bader_charge_of_the_bound_molecule_e": -0.01, "binding_energy_eV": {"r²SCAN+rVV10": -0.46, "rev-vdW-DF2": -0.4, "optB88-vdW": -0.6, "spread": "0.20 eV (43%)"}, "vibrations": "estimated", "desorption": {"log10_rate_constant_per_second": {"r²SCAN+rVV10": ["at once", "at once", "at once"], "rev-vdW-DF2": ["at once", "at once", "at once"], "optB88-vdW": [11.7, 12.9, "at once"]}}}, "fastest_reaction_by_r²SCAN+rVV10_at_250_C": {"equation": "Ru(tmm)(CO)₃ → Ru(tmm)(CO)₂* + CO*", "doubts": ["Some of these results are doubtful; see the notes after them."], "sort": "scission of its Ru–CO bond", "lengths_at_its_top_Å": {"Ru–C, parting": 2.8}, "barrier_eV": {"r²SCAN+rVV10": 1.98, "rev-vdW-DF2": 2.78, "optB88-vdW": 2.9, "spread": "0.92 eV (46%)"}, "top_eV": {"r²SCAN+rVV10": 1.52, "rev-vdW-DF2": 2.38, "optB88-vdW": 2.29, "spread": "0.86 eV (57%)"}, "reaction_energy_eV": {"r²SCAN+rVV10": 0.56, "rev-vdW-DF2": 1.33, "optB88-vdW": 1.14, "spread": "0.77 eV (138%)"}, "vibrations": "estimated", "log10_prefactor_per_second_at_250_C": 10.0, "notes_on_the_results": {"doubts": ["By r²SCAN+rVV10 at 250 °C its product mostly falls back, so its rate rests on the assumed further step, and would be higher if that is quicker.", "Its saddle wasn't followed down to the reactants and the products.", "The search moved inhibitors by up to 3.6 Å across the face, and the energies include that. No barrier to those moves was calculated, so the layer may block more than this shows."]}}, "other_reactions": [{"equation": "[C₅H₉O₂]* + Ru(tmm)(CO)₃ → [C₅H₉O₂]Ru(tmm)(CO)₂* + CO, where the inhibitor's group is in square brackets", "doubts": ["Its way in between the inhibitors wasn't followed all the way from the gas, and may have a higher point.", "Some of these results are doubtful; see the notes after them."], "r²SCAN+rVV10": {"reaction_energy_with_the_by_product_in_the_gas_eV": 2.04}, "notes_on_the_results": {"doubts": ["Its saddle wasn't followed down to the reactants and the products."]}}]}, "SiOCH": {"note": "These take the layer as given, though r²SCAN+rVV10 doesn't show it to stay at 150 or 250 °C.", "cell": "1.45 nm², with 123 atoms in the slab and its layer, 1×1 k-points and a cutoff of 540 eV", "whole_molecule": {"held_by": "no bond or hydrogen bond, going by distances", "shortest_distances_Å": {"its H to the face's Si": 2.95}, "height_of_its_Ru_above_the_undisturbed_layer's_highest_heavy_atom_Å": 0.1, "bader_charge_of_the_bound_molecule_e": -0.01, "binding_energy_eV": {"r²SCAN+rVV10": -0.55, "rev-vdW-DF2": -0.5, "optB88-vdW": -0.76, "HSE06-D3(BJ)": -0.63, "ωB97M-V": -0.59, "spread": "0.26 eV (47%)"}, "vibrations": "estimated", "desorption": {"log10_rate_constant_per_second": {"r²SCAN+rVV10": [12.3, "at once", "at once"], "rev-vdW-DF2": ["at once", "at once", "at once"], "optB88-vdW": [9.8, 11.3, 12.3], "HSE06-D3(BJ)": [11.4, 12.6, "at once"], "ωB97M-V": [11.9, 13.0, "at once"]}}}, "fastest_reaction_by_r²SCAN+rVV10_at_250_C": {"equation": "O–H* + Ru(tmm)(CO)₃ → O–Ru(CO)₃(tmm·H)*", "doubts": ["Some of these results are doubtful; see the notes after them."], "sort": "addition of the face's O–H to its tmm ligand and its Ru", "lengths_at_its_top_Å": {"O–H, parting": 0.98, "H–C, forming": 1.94, "Ru–O, forming": 2.73}, "barrier_eV": {"r²SCAN+rVV10": 1.49, "rev-vdW-DF2": 1.44, "optB88-vdW": 1.4, "HSE06-D3(BJ)": 1.58, "ωB97M-V": 1.65, "spread": "0.25 eV (17%)"}, "top_eV": {"r²SCAN+rVV10": 0.94, "rev-vdW-DF2": 0.95, "optB88-vdW": 0.65, "HSE06-D3(BJ)": 0.95, "ωB97M-V": 1.07, "spread": "0.42 eV (45%)"}, "reaction_energy_eV": {"rev-vdW-DF2": -0.01, "optB88-vdW": -0.39, "HSE06-D3(BJ)": -0.09, "ωB97M-V": -0.24}, "vibrations": "estimated", "log10_prefactor_per_second_at_250_C": 13.1, "notes_on_the_results": {"doubts": ["By r²SCAN+rVV10 at 250 °C its product mostly falls back, so its rate rests on the assumed further step, and would be higher if that is quicker."]}}, "other_reactions": [{"equation": "[C₅H₉O₂]* + Ru(tmm)(CO)₃ → [C₅H₉O₂]Ru(tmm)(CO)₂* + CO, where the inhibitor's group is in square brackets", "doubts": ["Its by-product was started where a simple model of dispersion holds it well, so it may bind more strongly elsewhere on the surface.", "Some of these results are doubtful; see the notes after them."], "r²SCAN+rVV10": {"top_eV": 1.63, "reaction_energy_with_the_by_product_in_the_gas_eV": 1.4}, "notes_on_the_results": {"doubts": ["Its saddle wasn't followed down to the reactants and the products."]}}]}}, "precursor_on_a_layer_with_one_molecule_missing": {"Cu(111)": {"cell": "1.48 nm², with 172 atoms in the slab and its layer, 2×2 k-points and a cutoff of 540 eV", "doubts": ["Some of these results are doubtful; see the notes after them."], "not_searched": ["No further reaction was searched, since in the learned potential the precursor reacts freely with the face itself."], "whole_molecule": {"held_by": "bonding of its C to the face's Cu and bonding of its Ru to the face's Cu", "shortest_distances_Å": {"its C to the face's Cu": 2.09}, "height_of_its_Ru_above_the_undisturbed_layer's_highest_heavy_atom_Å": -2.5, "bader_charge_of_the_bound_molecule_e": -0.54, "binding_energy_eV": {"r²SCAN+rVV10": -1.16, "rev-vdW-DF2": -0.32, "optB88-vdW": -0.47, "spread": "0.84 eV (72%)"}, "vibrations": "estimated", "desorption": {"log10_prefactor_per_second_at_250_C": 18.8, "log10_rate_constant_per_second": {"r²SCAN+rVV10": [5.8, 8.3, 10.0], "rev-vdW-DF2": ["at once", "at once", "at once"], "optB88-vdW": ["at once", "at once", "at once"]}}}, "fastest_reaction_by_r²SCAN+rVV10_at_250_C": {"equation": "Ru(tmm)(CO)₃ → Ru(tmm)(CO)₂* + CO*", "doubts": ["Some of these results are doubtful; see the notes after them."], "sort": "scission of its Ru–CO bond", "lengths_at_its_top_Å": {"Ru–C, parting": 2.65}, "barrier_eV": {"r²SCAN+rVV10": 0.37, "rev-vdW-DF2": 0.43, "optB88-vdW": 0.44, "spread": "0.07 eV (19%)"}, "top_eV": {"r²SCAN+rVV10": -0.79, "rev-vdW-DF2": 0.1, "optB88-vdW": -0.03, "spread": "0.89 eV (113%)"}, "reaction_energy_eV": {"r²SCAN+rVV10": -1.28, "rev-vdW-DF2": -0.56, "optB88-vdW": -0.77, "spread": "0.72 eV (56%)"}, "vibrations": "estimated", "log10_prefactor_per_second_at_250_C": 12.6, "notes_on_the_results": {"doubts": ["By r²SCAN+rVV10 at 250 °C its product mostly falls back, so its rate rests on the assumed further step, and would be higher if that is quicker, as when its parts move apart on the metal or one of them desorbs.", "Its saddle wasn't followed down to the reactants and the products.", "The search moved inhibitors by up to 2.1 Å across the face, and the energies include that. No barrier to those moves was calculated, so the layer may block more than this shows."]}}, "notes_on_the_results": {"doubts": ["The search moved inhibitors by up to 2.0 Å across the face, and the energies include that. No barrier to those moves was calculated, so the layer may block more than this shows."]}}, "SiOCH": "The cell holds one molecule, so this is the clean surface."}, "comparison": {"about": "These are calculated steps on ideal slabs, and no forecast of whether or where a film grows, even where the methods agree. A rule that we built on such steps called 22 of 50 published cases of selective deposition rightly (44%), where always saying “no selectivity” gets 25. What follows comes from the same states as the rates above. The precursor's uptake is how often an empty site gains it for at least a second. Where the bound molecule stays that long, every collision is assumed to count, less any that a calculated saddle before that state turns back. Otherwise it's the collisions times the chance of its likeliest reaction that leaves its central atom there. It has a range where a product can fall back or carry that atom off, or where the whole molecule, if it ignored its neighbours, would fill most sites but leaves within a second, as the further step that uses that state up takes a second or no time. Where r²SCAN+rVV10 has a by-product leave within that second, its calculated exit is the further step, and gives no range. By our own criterion the inhibitor stays where a lone molecule takes the layer's form within 100 s at 100 Pa, and then can't return to the gas within a second. A form that loses an H to a metal, or an acidic one to a bare metallic nitride's N or a metal's adsorbed O (whose hop to the metal is assumed), stays instead unless it's over 0.2 eV uphill in free energy, with that H adsorbed or gone as H₂ at 0.1 Pa, and always where we lack the H's energy. The layer is then taken to be complete, unless heat removes one of its molecules, or takes one over the top of a scission on a metal (other than a β hydrogen's), within a second, which may only thin it, and the precursor then has no rate. Nor has it where a form that wouldn't last crosses such a top, or loses one of two fragments other than H, sooner than it returns to the gas. Otherwise, where no form stays the surface is taken to be clean, though a few molecules may still break there, and where only another form does, whose layer wasn't calculated, the precursor has no rate. A layer is full by our own cut-off on what a further molecule gains, and a missing molecule's site is as it was before the inhibitor came. Further bonds, cross-links and reactions of a molecule's leftover ligands are left out, and only a few sorts of loss were searched. A form that has given off a by-product is assumed not to return, though on a hydroxylated oxide it might, by taking a neighbouring OH's proton.", "the_inhibitor's_fate": {"Cu(111)": {"note": "These leave out a possible way of decomposing, which wasn't searched.", "r²SCAN+rVV10": ["stays", "stays", "stays"], "rev-vdW-DF2": ["stays", "stays", "stays but may not fill its layer"], "optB88-vdW": ["stays", "stays", "stays"]}, "SiOCH": {"note": "These leave out its decomposition, which has no calculated rate.", "r²SCAN+rVV10": ["reacts too slowly to stay", "reacts too slowly to stay", "stays"], "rev-vdW-DF2": ["reacts too slowly to stay", "reacts too slowly to stay", "reacts too slowly to stay"], "optB88-vdW": ["stays", "stays", "stays"], "HSE06-D3(BJ)": ["reacts too slowly to stay", "reacts too slowly to stay", "reacts too slowly to stay"], "ωB97M-V": ["reacts too slowly to stay", "reacts too slowly to stay", "stays"]}}, "log10_of_the_precursor's_uptake_on_Cu(111)_over_that_on_SiOCH": {"without the inhibitor": {"r²SCAN+rVV10": [10.9, "8.8 to 10.2", "5.8 to 11.0"], "rev-vdW-DF2": [6.0, "2.7 to 7.3", "0.8 to 8.3"], "optB88-vdW": ["3.1 to 5.0", "0.7 to 5.3", "-1.4 to 6.6"], "spread": [7.8, 8.1, 7.2]}}, "at_250_C": {"the inhibitor": "By r²SCAN+rVV10, on Cu(111) the inhibitor stays, and on SiOCH it reacts too slowly to stay. On Cu(111) the layer's form lasts only if the H that it loses is carried off. On Cu(111) H₂ removes a better-held molecule of the layer in about 10^1 s (C₅H₉O₂* + H₂ → tBuCOOH + H*, +0.6 eV). What that leaves can differ from the calculated gap. On Cu(111) the layer may decompose far sooner than calculated, by a scission that wasn't searched. On SiOCH the inhibitor would react in about 10^2.2 s, so a longer dose or a slightly lower barrier would leave some of it. By optB88-vdW, on SiOCH it stays.", "without the inhibitor": "By r²SCAN+rVV10, on Cu(111) the precursor is taken up by reacting (Ru(tmm)(CO)₃ → Ru(tmm)(CO)₂* + CO*), at very roughly 10^3 s⁻¹, or at about 10^4 s⁻¹ if the product of another path (Ru(tmm)(CO)₃ → Ru(CO)₃* + tmm*), which can fall back, is used up at once. On Cu(111) the top is approximate, so the rate is rough. On SiOCH the precursor is taken up by reacting (O–H* + Ru(tmm)(CO)₃ → O–Ru(CO)₃(tmm·H)*), at about 10^-6 s⁻¹. On SiOCH that reaction may have an easier way than the one that is given, so the rate may be too low. Its calculated uptake is at least tenfold faster on Cu(111) by r²SCAN+rVV10 and rev-vdW-DF2, but left undecided between the two by optB88-vdW."}}}